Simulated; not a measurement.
{"material": "amorphous Ge₄₀Si₂₃S₃₇", "nominal_atomic_percent": {"Ge": 40.0, "S": 37.0, "Si": 23.0}, "how_its_cells_were_made": "A learned potential (a NEP) cooled 6 melts of about 100 atoms (starting temperature 1200 K) at 0.7 K/ps, under 0.3 GPa, and another, PET-MAD, annealed them. VASP, in r²SCAN+rVV10 without spin, then relaxed each glass's atoms and volume at 0 K. The melts were cooled under a load, which was chosen to bring six trial glasses near their measured densities. So fast a quench leaves more disorder than a real glass has, and the composition may really crystallise or unmix.", "cell": "Number 3 of 6. One cell's values scatter about the glass's.", "atoms_in_the_cell": {"Ge": 40, "S": 37, "Si": 23}, "structure": {"method": "A learned potential's quench, last relaxed in r²SCAN+rVV10 by our DFT code.", "cubic_cell_side_angstrom": 13.357, "positions_angstrom": {"Ge": [[7.41, 7.91, 12.52], [1.46, 11.72, 4.37], [0.78, 4.83, 7.09], [1.21, 1.48, 10.0], [5.27, 6.48, 4.42], [2.98, 1.72, 0.27], [4.1, 10.0, 8.47], [7.04, 8.74, 6.61], [2.51, 3.38, 2.03], [5.24, 10.45, 6.27], [2.63, 6.47, 7.64], [12.33, 0.15, 9.61], [1.99, 3.11, 11.74], [5.09, 9.38, 1.77], [5.51, 1.95, 0.55], [7.64, 5.52, 11.71], [0.97, 7.11, 10.88], [7.27, 9.2, 2.81], [0.26, 9.65, 8.29], [0.05, 12.01, 8.02], [5.13, 8.21, 9.75], [4.85, 5.89, 6.76], [3.09, 9.84, 5.12], [2.49, 12.56, 0.71], [11.2, 2.66, 6.59], [0.85, 5.27, 12.57], [1.02, 9.64, 10.6], [4.56, 11.04, 13.05], [3.92, 4.28, 10.64], [6.61, 6.92, 8.24], [13.02, 6.08, 9.02], [10.76, 5.51, 9.84], [6.85, 1.66, 2.77], [3.78, 8.19, 3.47], [5.74, 4.01, 12.29], [3.12, 11.08, 10.48], [12.85, 12.57, 5.75], [3.24, 6.6, 10.05], [2.3, 8.88, 7.22], [6.16, 9.74, 11.4]], "S": [[6.86, 0.4, 7.95], [10.53, 0.98, 8.39], [9.55, 11.51, 6.65], [7.58, 11.06, 10.1], [2.27, 0.44, 3.77], [0.41, 11.43, 2.35], [9.0, 4.73, 13.33], [10.14, 8.66, 8.71], [9.09, 10.97, 0.36], [11.28, 12.2, 11.14], [5.02, 3.64, 6.8], [4.16, 3.18, 3.53], [12.35, 4.98, 0.53], [10.36, 7.61, 1.46], [8.13, 3.48, 8.49], [12.11, 7.32, 5.88], [12.11, 9.9, 0.05], [0.69, 3.55, 3.33], [6.14, 12.89, 0.13], [3.45, 13.24, 7.32], [2.12, 8.93, 0.41], [8.43, 1.02, 11.11], [0.84, 12.84, 12.46], [12.1, 0.85, 2.74], [10.88, 3.41, 10.8], [9.75, 1.52, 5.2], [10.75, 7.16, 11.48], [9.17, 6.55, 4.63], [5.33, 7.54, 0.2], [10.82, 9.82, 3.78], [5.04, 0.24, 10.62], [1.86, 2.88, 8.13], [13.34, 1.5, 5.99], [8.84, 0.91, 1.6], [0.1, 7.92, 2.75], [7.48, 3.89, 3.09], [5.95, 12.18, 4.86]], "Si": [[10.97, 0.01, 4.35], [10.33, 8.26, 5.2], [8.35, 5.47, 9.35], [9.62, 11.47, 4.48], [7.04, 13.12, 9.99], [5.53, 4.69, 2.88], [0.43, 1.55, 3.87], [9.27, 9.42, 6.92], [2.53, 5.48, 0.93], [4.02, 3.08, 8.57], [4.87, 0.89, 8.58], [13.01, 11.14, 11.9], [8.69, 8.88, 0.97], [7.86, 12.41, 1.43], [2.15, 12.74, 8.96], [7.47, 11.43, 3.55], [10.62, 6.1, 13.29], [4.86, 5.44, 0.7], [9.43, 2.32, 9.74], [0.33, 9.54, 1.41], [7.32, 7.63, 4.54], [2.08, 7.46, 2.04], [12.06, 7.98, 7.92]]}}, "density": {"method": "The volume that VASP's r²SCAN+rVV10 gave after the learned potential's quench.", "known_error": "It was about 4% under the measured density in 32 chalcogenide glasses and films.", "g_per_cm3": 3.3}, "thermal_conductivity": {"method": "Calculated by the harmonic theory of Allen and Feldman, in r²SCAN+rVV10 without spin, by our plane-wave PAW DFT code. That relaxed the cell's atoms again at its volume, to 0.003 eV/Å, and found its force constants by perturbation theory, at 300 eV and Γ. They were interpolated to 4×4×4 wavevectors, with the long-ranged forces of the Born charges. A mode's diffusivity sums its couplings to the others by the heat flux, and we gave that sum's delta function a Gaussian's standard deviation of 0.69 meV, which is four spacings of the lower half of the modes. The modes have Bose–Einstein statistics, and the structure is frozen at every temperature. Anharmonicity, the long free paths of sound waves, any electrons' heat and a film's interfaces are left out.", "known_error": "It usually reads low, and it failed its check on changes. For about 35 chalcogenide glasses and films at room temperature, it gave a median of about 0.75 of the measured value, and 0.6 to 1.15 for eight in ten. Most bulk selenides read about 0.7, as did Ge₂Sb₂Te₅, the best-measured film, while one laboratory's films and two Te-rich glasses mostly read high. It followed the changes among bulk Ge–Ga–Se glasses, but among like tellurides it did worse than assuming none. Other temperatures are unchecked, and many such glasses soften or crystallise below 600 K.", "at_300_k_w_per_m_k": 0.286, "along_x_y_and_z_at_300_k_w_per_m_k": [0.287, 0.317, 0.254], "by_temperature_w_per_m_k": {"100 K": 0.23, "150 K": 0.26, "200 K": 0.274, "250 K": 0.281, "300 K": 0.286, "400 K": 0.291, "500 K": 0.293, "600 K": 0.294}}, "dielectric_response": {"method": "Perturbation theory in r²SCAN+rVV10 by our DFT code, on one shifted k-point, with the ions' part from the harmonic modes at Γ. One soft mode can dominate that part in a cell.", "known_error": "These weren't checked against measurements, and defect levels in a quenched cell's gap can inflate them. In 99 chalcogenide cells the electronic constant was a median 6% above that of a method in VASP, and the static one 9%. In this cell, the program warned that the k-points may be too few for this response.", "electronic_dielectric_constant": 10.1, "static_dielectric_constant": 13.4, "mean_born_charges_e": {"Ge": 0.59, "S": -1.76, "Si": 1.82}}, "run_times": ["r²SCAN+rVV10 relaxation, perturbation theory with a field and Allen–Feldman sums in our DFT code (100 atoms): 480 s on 16 vCPUs (AMD EPYC)."]}